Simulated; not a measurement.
{"film": "amorphous Ga–Zn oxide (Ga:Zn = 1:1)", "defect": "an oxygen vacancy", "method": "Plane-wave PAW DFT in VASP 6.6.1, with the potentials In_d, Ga_d_GW, Zn, O and H, at 450 eV, in a periodic amorphous cell of about 72 metal atoms, made self-consistent at the one k-point (¼, ¼, ¼). Each run begins with a rough one in PBEsol, which in a charged cell gives a BRMIX warning, as it starts from neutral atoms. Every run is a single point at a structure that r²SCAN relaxed in our DFT code, in a cell that a learned potential had quenched. A defect's structure is a minimum from a search about one site. It needn't be the lowest there, nor its charge the stable one. The cell has one defect for about 100 O, and a uniform background cancels any charge. Its O are matched to the perfect film's by the least movement, which also names any vacant site, and a distance from the defect is from the nearest of that site and its H. The O K edge is the absorption of X-rays by one O's 1s electron, in the dipole approximation, as the mean of three polarisations. The cell is made self-consistent, without spin, with a whole 1s electron or half of one taken from that O and from the cell, in the meta-GGA r²SCAN or LAK. With that density held, the empty levels are found at four special k-points. A line's energy is its level, plus the cost in total energy of the whole hole in the same functional, plus one constant for each method, which puts crystalline ZnO's highest peak at 537.6 eV, the median of seven published spectra, which span 1.1 eV. Lines are Gaussians, 1 eV wide at half height, and there are no vibrations or excitations of a second electron. Everything is for 528 to 548 eV. The edge is where the cross-section first reaches 0.25 Mb, the mean energy is weighted by it, and a peak is a maximum that stands out by 3% of the highest. An initial-state shift is the depth of r²SCAN's 1s level with no hole, less the mean in the perfect cell. For that, the levels of the half of the atoms that lie furthest from the defect are aligned with the perfect cell's. The O is the hydroxyl's, or at a vacancy the one within 4 Å whose level the vacancy changes most, up or down. It's compared with the O at the same site of the perfect film. A film's spectrum would be the mean over all its O. The initial-state shifts aren't corrected for the charged defect's periodic images or background. In, Ga and Zn count as bonded to O within 2.65, 2.35 and 2.5 Å, and to H within 2.45, 2.2 and 2.25, and H to O within 1.3.", "film's_making": "The film is modelled by 8 cubic, periodic and stoichiometric cells of 162 atoms, with no surface and no hydrogen of their own. A learned potential cooled each from a melt, at 10 K/ps from 1,900 to 700 K, at no pressure. r²SCAN relaxed the cells to zero pressure, though a cube keeps a shear stress of about 1 GPa, and aged them: it put a vacancy (neutral, and +2) or a proton at each O, or a hydride beside each metal atom, relaxed, undid that and relaxed again, and kept any form that was over 0.04 eV lower with no O–O or metal–metal bond. A wider search can still find lower ones. A sputtered or ALD film isn't made so, and its structure may differ.", "known_errors": "At three sites in r²SCAN with a whole hole, a 3×3×3 mesh in place of the four k-points changed the cross-section by 1% on average, and moved the edge and peaks by at most 0.1 eV, though a faint peak can come or go. No larger cell was tried, and no second code has repeated a spectrum.", "lab_check": "Six measured peaks of crystalline β-Ga₂O₃, In₂O₃ and Mg(OH)₂ were compared with our nearest ones. On the scale that we had fixed beforehand, from the highest peaks of ZnO and MgO, r²SCAN's with a whole hole were 1.0 eV off on average, or 30% of the peaks' spacing, which misses our bar of 15%. That matched different peaks of MgO, so after seeing the spectra we set the scale here on ZnO alone. On it the miss is 0.5 eV (15%) with a whole hole in either functional, which is no fresh test. Half a hole does as well on the oxides, but gives no separate first peak in the hydroxide. The heights weren't checked, and we found no measured spectrum of a film like these or of a defect.", "series": "O K edges: oxygen vacancies in amorphous Ga–Zn oxide (Ga:Zn = 1:1)", "cell": {"name": "cell 3, site 80", "atoms_with_no_defect": "Ga36 Zn36 O90", "side_Å": 12.71, "film's_density_g/cm³": 5.17}, "charge": "+2", "metals_about_the_vacant_site_in_the_perfect_film": "Ga2Zn", "atoms_within_4_Å_of_the_defect_or_described_below,_by_their_numbers_in_this_cell,_xyz_in_Å": "the vacant site: 0.00 0.00 0.00; O 101: -0.95 -0.35 -1.44; Zn 39: -1.91 0.64 0.00; Ga 8: 0.72 -0.57 -2.02; O 157: -2.40 -1.24 0.87; Ga 24: 1.23 -0.98 2.38; O 115: -1.68 1.66 1.68; O 125: 1.56 -2.05 -1.33; O 83: 1.51 1.15 -2.22; O 76: -0.35 -0.73 3.13; O 118: -1.72 2.41 -1.39; O 143: 1.00 -2.62 1.69; Zn 55: 0.13 2.69 -1.91; O 100: 1.34 3.13 -0.56; O 102: 2.39 0.32 2.50; Ga 23: 1.02 -3.35 -0.09; Ga 30: -1.17 0.87 3.24; Zn 67: -2.62 -0.74 -2.32; O 111: 3.60 0.43 -0.55; Ga 33: 2.92 2.15 -0.91; Zn 71: -1.97 -3.17 0.77; O 159: -3.86 0.42 -0.71", "O": "atom 102", "is": "the most changed O within 4 Å", "neighbours_(and_how_many_O_each_metal_has)": "Ga at 1.75 Å (3 O), Zn at 1.89 Å (4 O), Zn at 1.91 Å (4 O)", "from_the_defect_Å": 3.47, "in_the_perfect_film": "Ga at 1.83 Å (4 O), Zn at 1.87 Å (4 O), Zn at 1.91 Å (4 O)", "moved_from_there_Å": 0.4, "initial-state_shift_in_r²SCAN_eV": 0.85, "of_which_the_change_from_the_perfect_film_eV": 0.93, "absorption_in_the_perfect_film": {"cross-section_in_Mb_at_every_0.5_eV_from_528_eV": {"r²SCAN, whole hole": "0.00 0.00 0.00 0.00 0.00 0.00 0.01 0.03 0.10 0.29 0.63 0.95 1.15 1.16 1.04 0.91 0.86 0.77 0.70 0.65 0.58 0.52 0.51 0.49 0.50 0.55 0.62 0.59 0.49 0.42 0.42 0.39 0.34 0.33 0.37 0.41 0.40 0.37 0.36 0.38 0.40", "r²SCAN, half a hole": "0.00 0.00 0.00 0.00 0.00 0.00 0.02 0.06 0.13 0.26 0.42 0.60 0.80 1.08 1.25 1.23 1.07 0.93 0.85 0.78 0.69 0.68 0.67 0.64 0.63 0.72 0.83 0.76 0.61 0.55 0.51 0.45 0.40 0.41 0.46 0.47 0.44 0.41 0.43 0.46 0.45", "LAK, whole hole": "0.00 0.00 0.00 0.00 0.00 0.00 0.01 0.05 0.15 0.42 0.81 1.07 1.14 1.02 0.88 0.83 0.82 0.74 0.70 0.64 0.53 0.47 0.46 0.46 0.49 0.54 0.58 0.56 0.47 0.42 0.41 0.37 0.32 0.33 0.37 0.40 0.37 0.36 0.36 0.37 0.38"}, "peaks_in_eV_(and_Mb)": {"r²SCAN, whole hole": "534.2 (1.18), 541.1 (0.62), 545.6 (0.41)", "r²SCAN, half a hole": "535.1 (1.27), 541.1 (0.83), 545.3 (0.47)", "LAK, whole hole": "533.8 (1.14), 541.1 (0.59), 545.5 (0.40)"}, "edge_eV": {"r²SCAN, whole hole": 532.43, "r²SCAN, half a hole": 532.47, "LAK, whole hole": 532.24}, "mean_energy_eV": {"r²SCAN, whole hole": 538.72, "r²SCAN, half a hole": 539.13, "LAK, whole hole": 538.59}}, "absorption_with_the_defect": {"cross-section_in_Mb_at_every_0.5_eV_from_528_eV": {"r²SCAN, whole hole": "0.00 0.00 0.00 0.00 0.00 0.00 0.04 0.25 0.39 0.30 0.46 0.89 1.24 1.14 0.87 0.76 0.83 0.86 0.70 0.55 0.49 0.44 0.41 0.43 0.47 0.46 0.44 0.46 0.49 0.50 0.50 0.52 0.51 0.48 0.47 0.46 0.43 0.38 0.34 0.34 0.34", "r²SCAN, half a hole": "0.00 0.00 0.00 0.00 0.00 0.00 0.02 0.10 0.26 0.39 0.48 0.70 1.08 1.14 0.96 0.92 1.04 1.05 0.93 0.79 0.66 0.52 0.48 0.54 0.57 0.54 0.52 0.56 0.61 0.60 0.62 0.61 0.57 0.55 0.56 0.56 0.49 0.42 0.40 0.38 0.38", "LAK, whole hole": "0.00 0.00 0.00 0.00 0.00 0.01 0.13 0.35 0.29 0.30 0.74 1.17 1.14 0.94 0.75 0.70 0.75 0.73 0.64 0.55 0.49 0.44 0.41 0.43 0.45 0.43 0.43 0.46 0.48 0.49 0.48 0.48 0.47 0.46 0.46 0.45 0.41 0.36 0.34 0.33 0.32"}, "peaks_in_eV_(and_Mb)": {"r²SCAN, whole hole": "531.9 (0.39), 534.1 (1.25), 536.3 (0.87), 543.6 (0.52)", "r²SCAN, half a hole": "534.3 (1.17), 536.3 (1.07), 539.9 (0.57), 543.2 (0.63)", "LAK, whole hole": "531.6 (0.37), 533.7 (1.21), 536.2 (0.75), 542.3 (0.49)"}, "edge_eV": {"r²SCAN, whole hole": 531.5, "r²SCAN, half a hole": 531.97, "LAK, whole hole": 531.25}, "mean_energy_eV": {"r²SCAN, whole hole": 538.77, "r²SCAN, half a hole": 539.08, "LAK, whole hole": 538.61}}, "change_from_the_perfect_film_eV": {"edge": {"r²SCAN, whole hole": -0.93, "r²SCAN, half a hole": -0.5, "LAK, whole hole": -0.99}, "mean energy": {"r²SCAN, whole hole": 0.05, "r²SCAN, half a hole": -0.04, "LAK, whole hole": 0.02}}, "run_times": ["r²SCAN ground state, with core levels and field gradients, in VASP, 2 runs (161 to 162 atoms): 385 to 692 s each on 16 vCPUs (Intel Xeon).", "r²SCAN single point with a core hole, and its absorption at that density, in VASP, 2 runs (161 to 162 atoms): 1,721 to 2,180 s each on 16 vCPUs (AMD EPYC).", "r²SCAN single point with half a core hole, and its absorption at that density, in VASP, 2 runs (161 to 162 atoms): 1,602 to 1,764 s each on 16 vCPUs (AMD EPYC, Intel Xeon).", "LAK single point with a core hole, and its absorption at that density, in VASP, 2 runs (161 to 162 atoms): 1,741 to 1,853 s each on 16 vCPUs (AMD EPYC, Intel Xeon).", "LAK ground state, with core levels and field gradients, in VASP, 2 runs (161 to 162 atoms): 584 to 638 s each on 16 vCPUs (AMD EPYC, Intel Xeon)."]}